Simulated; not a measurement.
{"formula": "K2RaAm2O7", "space_group": "I4/mmm", "property": "Bader charges", "method": {"name": "r²SCAN, with Bader's analysis of the density", "program": "our DFT code", "known_error": "In our tests on over 100 crystals, our DFT code's and VASP's mean charges of an element differed by 0.01 e in the median, and by about 0.3 e at most, in perchlorates, where our DFT code's match a calculation with all the electrons."}, "notes": ["Sites are numbered by element in the order of the structure's list, and are given only where an element's atoms differ by 0.05 e or more.", "A Bader charge is not an oxidation state: in a salt it's usually smaller, and in an alloy it also counts how the atoms share the space.", "Our own script averages the atoms' charges, and gives any maximum of the density on a bond between two like atoms of a non-metal or metalloid to those atoms.", "The values leave out spin–orbit coupling.", "The remaining notes are on the crystal's structure and ground state.", "Nearly all the compounds of Am and Ra from which the hull is built are copies of like elements' compounds, so a missing competing phase is likelier than usual.", "A partly filled 5f shell has several states in r²SCAN, and a calculation can end in one that is up to 0.1 eV per atom above the lowest, with another gap and another ranking of the magnetic orders. In our tests against measurement, r²SCAN bound trivalent americium too weakly, by about 0.8 eV for each Am atom, and tetravalent by 0.4. So it can make americium divalent where it really isn't.", "r²SCAN puts the filled 5f levels of americium too high and the empty ones too low, so the real gap may be much wider than r²SCAN's, as it was by 1.5 to 2 eV in our tests of three dioxides.", "With spin–orbit coupling a gap in r²SCAN is usually too narrow, so it needn't be nearer the real one than the gap without.", "r²SCAN can choose the wrong magnetic order, or give one to a crystal that really has none."], "caution": "The crystal's structure or ground state is in some doubt; see the notes after the results.", "values": {"mean_charges_e": {"K": 0.86, "Ra": 1.62, "Am": 2.4, "O": -1.16}, "charges_of_unlike_sites_e": {"O1": -1.18, "O2": -1.08, "O3": -1.2}, "mean_basin_volumes_Å3": {"K": 20.5, "Ra": 25.4, "Am": 14.4, "O": 15.7}}, "structure": {"cell": {"a": 4.337, "c": 21.927}, "sites": [["K", "4e", 0, 0, 0.1908], ["Ra", "2a", 0, 0, 0], ["Am", "4e", 0, 0, 0.4003], ["O", "2b", 0, 0, 0.5], ["O", "4e", 0, 0, 0.3114], ["O", "8g", 0, 0.5, 0.0936]], "relaxed_in": "r²SCAN", "starting_structure": "a guess, made by putting other elements into another crystal's structure, with its cell estimated from like compounds, by learned potentials and a fit to DFT's volumes"}, "ground_state": {"method": "r²SCAN", "program": "our DFT code", "energy_above_hull_meV_per_atom": 0, "magnetic_order": "antiferromagnetic"}, "notes_on_the_results": {"notes": ["The remaining notes are on the crystal's structure and ground state.", "The ground state's moments on americium are the spins alone, without the orbital moments that spin–orbit coupling brings. The real moments on americium, and their order, may be quite different, or they may vanish."]}, "run_times": {"this_property": ["Our DFT code, r²SCAN single point with Bader charges (24 atoms, 100 k-points, spin-polarised): 41 s on 16 vCPUs (Intel Xeon)."]}}